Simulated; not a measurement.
{"formula": "Ca4Ni3Cu", "space_group": "Pmm2", "property": "relaxed structure and formation energy", "method": {"name": "r²SCAN", "program": "dft", "known_error": "On alloys and other crystals with few anions or none in our tests, it missed measured formation enthalpies by 0.05 eV per atom and volumes by 1.5% on average. Its competing phases and elements may have used any of our builds. Put on one zero, their energies agreed within 0.13 meV per atom in nine of ten, but about one magnetic run in fifty ended in another state."}, "notes": ["A learned potential took the relaxation's first steps, and DFT finished it. No distortion of lower symmetry was looked for, except any that an order of spins or orbitals brings, so the crystal may be unstable against one.", "The hull is built from a list of measured and predicted phases of these elements, in the same method. Most of those were relaxed by a learned potential and then loosely by DFT, which in a few left the potential's cell as it was.", "In our tests the cohesive energies of 22 transition metals missed by 0.4 eV per atom on average, and a compound carries its elements' errors in proportion.", "The states at the Fermi level are averaged over about 0.1 eV.", "A label such as Ca1 counts that element's sites, in the structure's order.", "The formation energy is relative to fcc Ca, ferromagnetic fcc Ni and fcc Cu.", "Our list of phases has no other structure of this formula, so none was compared."], "values": {"formation_energy_eV_per_atom": -0.072, "energy_above_hull_meV_per_atom": 41, "cohesive_energy_eV_per_atom": 3.34, "band_gap_eV": 0.0, "states_at_fermi_level_per_eV_per_atom": 0.55, "unenhanced_sommerfeld_coefficient_mJ_per_K2_per_mol_of_atoms": 1.31, "density_g_per_cm3": 3.74, "volume_Å3_per_atom": 22.19, "magnetic_order": "none", "dimensions_of_bonding": 3, "is_polar": true, "nearest_neighbours_Å": {"Ni–Ni": 2.25, "Ni–Cu": 2.33, "Ca–Ni": 2.84, "Ca–Cu": 2.98}, "neighbours": {"Ca1": "3 Ni (2 at 2.94 and 1 at 3.23 Å), 4 Cu at 3.06 Å and 6 Ca (2 at 3.64 and 4 at 3.71 Å)", "Ca2": "7 Ni (2 at 2.87, 4 at 3.09 and 1 at 3.15 Å) and 6 Ca (2 at 3.55 and 4 at 3.65 Å)", "Ca3": "2 Cu at 2.98 Å, 5 Ni (4 at 3.08 and 1 at 3.18 Å) and 6 Ca (2 at 3.64 and 4 at 3.65 Å)", "Ca4": "6 Ni (2 at 2.84 and 4 at 3.08 Å), 1 Cu at 3.19 Å and 6 Ca (2 at 3.55 and 4 at 3.71 Å)", "Ni1 and Ni3": "2 Ni at 2.25 Å (129° apart) and 7 Ca at 2.84 to 3.23 Å", "Ni2": "2 Cu at 2.33 Å (121° apart) and 7 Ca (2 at 2.94, 4 at 3.08 and 1 at 3.15 Å)", "Cu": "2 Ni at 2.33 Å (121° apart) and 7 Ca (2 at 2.98, 4 at 3.06 and 1 at 3.19 Å)"}, "lowest_mixture_of_other_formulas": [{"formula": "CaNi", "space_group": "R-3m", "share_of_atoms": 0.75, "formation_energy_eV_per_atom": -0.114, "structure_is_from": "Alexandria"}, {"formula": "CaCu", "space_group": "P2_1/m", "share_of_atoms": 0.25, "formation_energy_eV_per_atom": -0.108, "structure_is_from": "the Materials Project"}], "energy_above_that_mixture_meV_per_atom": 41}, "structure": {"cell": {"a": 4.062, "b": 4.207, "c": 10.39}, "sites": [["Ca", "1a", 0, 0, 0], ["Ca", "1b", 0, 0.5, 0.4993], ["Ca", "1c", 0.5, 0, 0.7097], ["Ca", "1d", 0.5, 0.5, 0.2195], ["Ni", "1a", 0, 0, 0.3112], ["Ni", "1b", 0, 0.5, 0.8025], ["Ni", "1c", 0.5, 0, 0.4037], ["Cu", "1d", 0.5, 0.5, 0.9128]], "relaxed_in": "r²SCAN", "before_relaxation": {"source": "a calculated one from the Alexandria database", "space_group": "Pmm2", "cell": {"a": 4.109, "b": 4.143, "c": 10.542}, "sites": [["Ca", "1a", 0, 0, 0], ["Ca", "1b", 0, 0.5, 0.499], ["Ca", "1c", 0.5, 0, 0.71], ["Ca", "1d", 0.5, 0.5, 0.2201], ["Ni", "1a", 0, 0, 0.3067], ["Ni", "1b", 0, 0.5, 0.7984], ["Ni", "1c", 0.5, 0, 0.4086], ["Cu", "1d", 0.5, 0.5, 0.916]]}}, "notes_on_the_results": {"notes": ["The relaxed crystal is itself among the listed phases, one from Alexandria.", "No lower state came from starting with parallel or opposed spins. The first, coarse run had moments, which died in the relaxation."]}, "run_times": {"relaxation_and_ground_state": ["The learned potential PET-OMat, first guess at the structure, which DFT may not use (8 atoms): 7 s on 4 vCPUs (Intel Xeon).", "r²SCAN single point, 9 runs (8 atoms): from 13 s (216 k-points, light settings) to 41 s (196 k-points, spin-polarised, light settings) on 4 vCPUs (AMD EPYC), summing to 3.8 min.", "r²SCAN single point, 4 runs (16 atoms, spin-polarised, light settings): from 21 s (112 k-points) to 30 s (108 k-points) on 16 vCPUs (AMD EPYC), summing to 1.8 min.", "r²SCAN relaxation, 2 runs (8 atoms, 240 k-points, spin-polarised, 6 steps): 37 to 41 s each on 16 vCPUs (AMD EPYC).", "r²SCAN single point with band energies (8 atoms, 252 k-points, bands at 240 k-points): 13 s on 16 vCPUs (AMD EPYC).", "Together these used 68 vCPU-minutes."]}}